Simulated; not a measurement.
{"formula": "Ba3AlP3", "space_group": "P2_1/c", "property": "band gap", "method": {"name": "HSE06, without phonons or spin–orbit coupling, but for the values that name the coupling", "program": "dft", "known_error": "In our tests on 150 semiconductors to which it gave 1 to 4 eV, HSE06 missed the measured gap by 0.3 eV on average, and was up to about 1 eV too narrow in ionic ones."}, "notes": ["HSE06's band edges were sought on its k-mesh, at points where the ground state's bands lie at or near their edges, and where its own levels pointed to a narrower gap. So a place that symmetry doesn't fix is usually taken from those bands, and is only rough.", "Coordinates of k are in the reciprocal axes of the conventional cell."], "values": {"band_gap_eV": 1.94, "gap_type": "indirect", "valence_top_at": "near k = (0.48, 0.36, −0.01)", "conduction_bottom_at": "Γ", "least_direct_gap_eV": 2.02, "least_direct_gap_at": "Γ", "band_gap_with_spin_orbit_eV": 1.94}, "structure": {"cell": {"a": 8.82, "b": 7.769, "c": 12.578, "beta": 99.68}, "sites": [["Ba", "4e", 0.0936, 0.1737, 0.1259], ["Ba", "4e", 0.2932, 0.7321, 0.7786], ["Ba", "4e", 0.3972, 0.2334, 0.9208], ["Al", "4e", 0.1747, 0.5795, 0.038], ["P", "4e", 0.0602, 0.0712, 0.376], ["P", "4e", 0.2493, 0.6286, 0.5094], ["P", "4e", 0.3829, 0.0654, 0.6511]], "relaxed_in": "r²SCAN+rVV10", "starting_structure": "a calculated one from the Alexandria database"}, "ground_state": {"method": "r²SCAN+rVV10", "program": "dft", "energy_above_hull_meV_per_atom": 0, "band_gap_eV": 1.51, "magnetic_order": "none"}, "notes_on_the_results": {"notes": ["Spin–orbit coupling doesn't change the gap in r²SCAN on this structure, and so is taken not to change HSE06's."]}, "run_times": {"this_property": ["HSE06 single point with band energies (28 atoms, 12 k-points, bands at 9 k-points): 35 s on 32 vCPUs (AMD EPYC).", "r²SCAN single point (28 atoms, 12 k-points): 26 s on 4 vCPUs (AMD EPYC).", "r²SCAN single point (28 atoms, 48 k-points): 13 s on 16 vCPUs (AMD EPYC).", "r²SCAN single point with band energies, 3 runs (28 atoms, 12 k-points): from 18 s (bands at 46 k-points) to 32 s (bands at 55 k-points) on 16 vCPUs (AMD EPYC), summing to 70 s.", "r²SCAN+SOC single point with band energies (28 atoms, 12 k-points, with a search for the band edges over many further k-points): 40 s on 16 vCPUs (AMD EPYC).", "Together these used 53 vCPU-minutes.", "Of these, the runs added for a study of the band edges with spin–orbit coupling (methods run: r²SCAN, r²SCAN+SOC) used 35 vCPU-minutes.", "A calculation may also rest on runs that weren't added for it."]}}